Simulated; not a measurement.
{"formula": "Cu2MoSe4", "space_group": "P-42m", "property": "point defect", "of": {"defect": "Br on Se's site"}, "method": {"name": "DD-RSH-CAM supercell at one k-point, with the atoms held where r²SCAN+rVV10 left them after a search in PBEsol, and corrected for its size", "program": "VASP 6.6.1, with our DFT code for the band gap and the permittivities, and pydefect 0.10.1 for the correction", "known_error": "Seventeen donors' levels were 0.19 eV from measured ones on average, but the six deeper than 0.1 eV were 0.4 off and the worst 1.7."}, "notes": ["Charges from +1 to −1 were calculated, in a supercell of 56 atoms whose images lie 11.0 Å apart. There, at one mean-value k-point, away from Γ, VASP relaxed eleven defect structures with PBEsol, and then, with r²SCAN+rVV10, the best at each charge that the defect held. A relaxation stops, often at its first step in the second functional, once it is predicted to gain under 4 meV more in the first or 8 meV in the second, and that gain is counted. One that runs out of steps may have up to 50 meV left. The size correction (after Kumagai and Oba) uses a static permittivity of 6.4 to 8.6 by axis.", "Each charge's spin was chosen at a k-point that splits degenerate levels, and in PBEsol unless another came close there, so a higher one may be the true one. Only the nearest neighbours are listed, so longer bonds may be left out.", "The remaining notes are on the crystal's structure and ground state.", "r²SCAN+rVV10 puts Cu's and Ag's filled d levels too high, so such a compound's gap is typically 0.6 to 1.1 eV too narrow, and can close."], "caution": "Some of these results are doubtful; see the notes after them.", "structure": {"cell": {"a": 5.497, "c": 5.48}, "sites": [["Cu", "2e", 0.5, 0, 0], ["Mo", "1a", 0, 0, 0], ["Se", "4n", 0.2441, 0.2441, 0.2566]], "relaxed_in": "r²SCAN+rVV10", "starting_structure": "a calculated one from the Alexandria database"}, "values": {"host_band_gap_eV": 1.62, "stable_charges": [1, 0, -1], "further_charges_may_be_stable": true, "transition_levels": [{"charges": "+1/0", "above_valence_band_eV": 0.74, "below_conduction_band_eV": 0.88}, {"charges": "0/-1", "above_valence_band_eV": 1.57, "below_conduction_band_eV": 0.04}]}, "ground_state": {"method": "r²SCAN+rVV10", "program": "our DFT code", "energy_above_hull_meV_per_atom": 45, "magnetic_order": "none"}, "notes_on_the_results": {"notes": ["VASP then ran DD-RSH-CAM on four of the defect's structures and on the perfect cell, with the atoms held. Those are the states that were stable in r²SCAN or might become so, and the hybrid hasn't tested any other charge. The valence-band top is the perfect cell's highest level, moved by r²SCAN's step from its k-point to the true top, and the gap of 1.6 eV is DD-RSH-CAM's by our DFT code. DD-RSH-CAM's share of exact exchange falls from 100% at short range to 14% at long range, which is the inverse of the crystal's electronic permittivity, and is half way between at 0.4 Å. Where a band edge is made of d levels whose shell isn't full, DD-RSH-CAM's gap can be far too wide: by 1 to 3 eV in the monoxides from MnO to NiO (Liu et al., 2020, J. Phys.: Condens. Matter 32, 015502). In our tests it is 0.7 eV too wide in TiO₂, whose shell is empty, and in LiCoO₂, whose cobalt has no moment, it is 6.5 eV where HSE06 gives 4.2. In our tests DD-RSH-CAM gives Cu₂O its measured gap, but makes those of CuCl, CuBr and CuI 0.5 to 0.8 eV too wide.", "As the Fermi level rises through the gap, the defect's charge goes from +1 to 0, then −1. (+1/0) lies 0.74 eV above the valence-band top and 0.88 eV below the conduction-band bottom. (0/−1) lies 1.57 eV above the valence-band top and 0.04 eV below the conduction-band bottom.", "Counting from the valence-band top, the study from r²SCAN+rVV10's energies, in HSE06's gap of 1.4 eV, has (+1/0) at 0.69 eV. That puts (+1/0) 0.66 eV below HSE06's conduction-band bottom. That study's energy at a charge of 0 isn't plain r²SCAN's, whose self-interaction tends to spread a carrier. The trapped electron's energy is taken from its orbital, as calculated in the same structure without that carrier. Not all of that study's levels are settled.", "At a charge of +1, it has 1 Mo at 2.44 Å and 2 Cu at 2.52 Å, where Se had 1 Mo at 2.36 Å and 2 Cu at 2.40 Å. At a charge of 0, with one unpaired electron and 80% of the atoms' spin on one Mo, it has 1 Mo at 2.48 Å and 2 Cu at 2.56 to 2.63 Å, where Se had 1 Mo at 2.36 Å and 2 Cu at 2.40 Å. At a charge of −1, with two unpaired electrons and 78% of the atoms' spin on one Mo, it has 1 Mo at 2.50 Å and 2 Cu at 2.59 to 2.62 Å, where Se had 1 Mo at 2.36 Å and 2 Cu at 2.40 Å.", "With self-interaction taken out, the study in r²SCAN traps an electron 0.66 eV from the conduction-band bottom, at a charge of 0. Methods can differ by half an eV or more on such a carrier, even on one structure.", "No starting structure put a second electron into the first one's distortion, so a state with two may lie lower than any here, which would deepen its level or add one.", "The level (0/−1) lies so near the conduction-band bottom that the charge −1 may not be stable.", "The remaining notes are on the crystal's structure and ground state.", "Another structure of this formula, one built by analogy with a form of Cu₂WSe₄, in space group I-42m, lies 8 meV per atom below the crystal."]}, "run_times": {"this_property": ["Our DFT code, r²SCAN DFPT permittivity and Born charges with their ground state (7 atoms, 128 k-points, further k-points of its own for the field's response): 18 s on 16 vCPUs (AMD EPYC).", "Our DFT code, RPA@r²SCAN dielectric matrix at one q-point with its ground state (7 atoms, 2 k-points, 691 empty bands, 150 eV screening cutoff): 20 s on 16 vCPUs (Intel Xeon).", "Our DFT code, DD-RSH-CAM single point (7 atoms, 5×5×5 k-mesh): 68 s on 16 vCPUs (Intel Xeon).", "Our DFT code, DD-RSH-CAM's screened stand-in single point with band energies (7 atoms, 5×5×5 k-mesh, bands at 6 k-points): 2.1 min on 16 vCPUs (Intel Xeon).", "Our DFT code, r²SCAN single point, 2 runs (7 atoms): 7 s (54 k-points) and 14 s (250 k-points) on 4 vCPUs (AMD EPYC).", "Our DFT code, r²SCAN single point with band energies, 4 runs (7 atoms): from 11 s (108 k-points, bands at 4 k-points) to 22 s (128 k-points, bands at 99 k-points) on 4 vCPUs, summing to 61 s.", "Our DFT code, HSE06 single point with band energies (7 atoms, 5×5×5 k-mesh, bands at 6 k-points): 60 s on 16 vCPUs (AMD EPYC).", "Our DFT code, r²SCAN DFPT Γ-point phonons, permittivity and Born charges with their ground state (7 atoms, 128 k-points, further k-points of its own for the field's response): 34 s on 16 vCPUs (AMD EPYC).", "pydefect, finite-size charge corrections, 18 runs: 2 to 4 s each on 4 vCPUs, summing to 47 s.", "Its runs, timed or not, include those on the perfect crystal, and the semilocal search for the defect's structures."]}}